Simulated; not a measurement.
{"formula": "Mn2FeN2", "space_group": "I4/mmm", "property": "altermagnetism and spin splitting", "method": {"name": "r²SCAN", "program": "dft", "known_error": "Its classing of a given order agreed with a second analysis for all 137 antiferromagnets in our tests, so it is as sure as the calculated order and structure."}, "notes": ["These values belong to the calculated collinear order, which may well not be the real one, and another order would have others.", "In the calculated order, spins are opposed in all of the Fe–Mn pairs at 2.86 Å and in all of the Mn–Mn pairs at 2.90 Å. The real crystal's pattern can be another.", "The remaining notes are on the crystal's structure and ground state.", "r²SCAN can give a metal moments that are too large, or that the real one lacks, and can choose the wrong order.", "r²SCAN's large moments on Mn made several metals' volumes over 5% too large in our tests.", "r²SCAN puts the magnetic metals Cr, Fe and Co too low in energy beside many of their compounds, so this crystal's energy above the hull may be too high."], "values": {"is_altermagnet": false, "largest_spin_moment_within_a_sphere_μB": 3.38}, "structure": {"cell": {"a": 2.942, "c": 11.865}, "sites": [["Mn", "4e", 0, 0, 0.3352], ["Fe", "2a", 0, 0, 0], ["N", "4e", 0, 0, 0.1586]], "relaxed_in": "r²SCAN", "starting_structure": "a calculated one from the Materials Project"}, "ground_state": {"method": "r²SCAN", "program": "dft", "energy_above_hull_meV_per_atom": 6, "magnetic_order": "antiferromagnetic"}, "notes_on_the_results": {"notes": ["It isn't an altermagnet, since a translation takes one spin's atoms to the other's, which makes the two spins' bands the same at every k-point. None of the orders that were searched is one.", "The remaining notes are on the crystal's structure and ground state.", "The crystal's relaxation began in space group Pmmn with 10 atoms in the primitive cell, and ended within 0.03 Å of the higher symmetry of space group I4/mmm.", "The search for the ground state has two passes, and its times and messages cover both. That descent is used where it ends clearly lower. The competing phases had no such descent, so a magnetic one may have a lower state too, which would raise the crystal against it.", "The filling of the orbitals can lower the symmetry, and so split sites and k-points that would be equivalent. The space group, polarity and names of k-points here are those of the structure with any slight distortion averaged out."]}}